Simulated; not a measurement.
{"material": "amorphous SiO₂/largely crystalline HfO₂ with an oxide layer of 50% Mg and 50% Th", "family": "dipole layers between amorphous silica and largely crystalline hafnia", "design": {"dopant": "Th", "codopant": "Mg", "share": 50}, "added_cations_1e14_per_cm2": {"Mg": 3.63, "Th": 3.63}, "method": "Learned potentials made this structure. NEP89 quenched the two films, and PET-MAD relaxed them, and then, with every mass set to 25 u, melted the middle of the stack at 5000 K, held it at 3200 K for 4.5 ps, cooled it to 1400 K in 9 ps and then to 100 K, and relaxed it. r²SCAN at 500 eV (PAW, Γ point, dipole correction) then relaxed it for up to 12 steps, towards 0.12 eV/Å. Atoms tagged 0 stayed where the potentials put them, and those tagged 2 moved as one body. The undoped stacks' and crystalline oxides' values were calculated beforehand in the DFT code, with the same PAW files. A threshold shift is the vacuum step of a blank, which is the same stack with a layer of HfO₂, less this stack's.", "check_against_measurements": "This method missed its check: for six elements, differences between mean shifts were 0.32 V off, where 0.25 was allowed and predicting no change gives 0.44. That supports a large change's direction, and not its size. The other quantities are unchecked. No measured shift was compared for Th.", "limits": "There is no silicon channel, gate metal or fixed charge, and the layer was put at the interface by hand. The potentials have no explicit long-range electrostatics. PET-MAD's energies favour large dipoles more than r²SCAN's do, so it probably exaggerates differences between layers. The slab's free faces can set its gap. The melt's height is fixed by an assumed volume for each oxide, which the added thickness mostly repeats.", "note": "This is one small glass. Its step scatters from glass to glass by 0.6 to 1.2 V, depending on the layer, so only the mean of many is a prediction. A state's shares are as the DFT code divides it among the atoms, and another division would give other shares.", "zero_of_the_shifts": "The blank only adds HfO₂ to HfO₂, which should shift nothing, yet its vacuum step lies 0.26 ± 0.05 V from that of the stack with no layer, for an unknown cause. So the zero of these shifts is unsure by about that much, and those from the blank were mostly more negative than the measured ones.", "threshold_shift_of_all_cells_V": {"mean": -0.279, "standard_error": 0.066, "cells": 128, "mean_from_the_stack_with_no_layer": -0.014}, "r2SCAN": {"vacuum_step_hafnia_less_silica_eV": -0.133, "slab_gap_eV": 4.216, "highest_filled_state_shares": {"Si": 0.0, "O": 0.96, "Hf": 0.04, "Mg": 0.0, "Th": 0.0}, "lowest_empty_state_shares": {"Si": 0.16, "O": 0.55, "Hf": 0.06, "Mg": 0.01, "Th": 0.22}, "threshold_shift_V": -1.395, "largest_force_left_eV_per_angstrom": 0.22, "dopants": {"Mg": {"effective_coordination_number": 3.74, "oxygen_bond_angstrom": 2.002, "share_of_its_oxygens_on_Si": 0.31, "share_of_its_oxygens_on_Hf": 0.88}, "Th": {"effective_coordination_number": 5.43, "oxygen_bond_angstrom": 2.314, "share_of_its_oxygens_on_Si": 0.21, "share_of_its_oxygens_on_Hf": 0.79}}, "Si_O_Si_bridges": 40, "oxygens_on_one_Si": 16, "O_O_bonds": 0}, "structure_from_the_learned_potentials": {"cell_angstrom": [10.5, 10.5, 29.0], "elements": "Si O O O O O O O O O Si O Si O O Si Si Si O O O O Si O O O O O Si O O Si O O O Si Si O O O O O O O O Si O Si O O Si Si Si O Si Si Si Si O O Si O O Si O O O Si O O Si O O O Hf Hf Hf O O Hf Hf O O O O Hf O O O Hf O O Hf O O O Hf O O Hf Hf Hf O Hf O O O O Hf O Hf O O O Hf Hf O O O O Hf O Hf O Hf O O O O Hf O O O O O O O Hf O O O O Hf Hf O O Mg Mg O O O Th Th O O Mg O Th Mg O Th O O O", "tags": "10111111100010110000100100100100111111000100100010111111100011001100011121121111111122221112121212122121122122222111212221212212122211211121122211111111111111111111", "positions_angstrom": [[4.064, 6.714, 12.474], [1.604, 3.578, 8.667], [8.911, 1.573, 9.878], [2.75, 3.742, 10.885], [5.531, 7.122, 12.982], [8.02, 9.689, 9.869], [10.159, 0.911, 12.382], [5.9, 4.623, 10.256], [5.454, 9.65, 10.679], [5.848, 6.997, 9.03], [1.526, 3.075, 7.134], [8.261, 9.441, 5.403], [10.29, 1.325, 10.818], [1.726, 1.472, 7.069], [7.494, 8.515, 12.143], [10.075, 6.742, 10.414], [8.939, 3.014, 6.049], [4.393, 4.19, 7.076], [9.164, 0.213, 7.526], [5.529, 4.785, 6.018], [3.891, 1.28, 10.273], [5.599, 0.946, 6.232], [9.341, 0.075, 5.908], [0.096, 6.248, 15.191], [7.541, 5.536, 7.587], [2.897, 3.779, 6.47], [2.841, 9.335, 10.117], [0.413, 10.182, 5.646], [8.28, 0.438, 8.846], [3.093, 7.821, 13.254], [4.138, 5.215, 8.309], [7.196, 8.347, 6.035], [9.823, 6.828, 11.955], [6.624, 9.134, 14.466], [0.607, 0.205, 10.003], [8.966, 3.305, 14.022], [1.324, 9.321, 9.503], [10.291, 8.536, 18.285], [1.435, 9.415, 7.886], [3.192, 10.084, 5.998], [8.231, 4.339, 5.346], [0.346, 2.843, 10.856], [5.116, 2.912, 7.772], [6.744, 0.899, 8.561], [8.636, 6.699, 9.583], [7.1, 5.345, 6.028], [7.702, 2.66, 7.073], [7.386, 6.855, 8.531], [0.544, 5.404, 10.155], [7.171, 6.848, 5.347], [1.291, 3.982, 10.173], [4.933, 5.776, 9.654], [3.452, 2.37, 11.468], [3.728, 5.289, 13.2], [4.18, 10.214, 9.828], [6.869, 7.858, 13.508], [7.019, 9.737, 11.185], [1.708, 10.411, 6.63], [7.702, 8.119, 7.564], [9.097, 1.572, 5.257], [3.811, 5.11, 14.801], [4.062, 9.064, 15.578], [4.488, 10.1, 8.227], [6.295, 1.896, 7.37], [0.471, 8.019, 9.869], [10.367, 3.5, 16.897], [5.653, 8.899, 6.053], [4.717, 10.113, 6.618], [10.487, 3.394, 6.56], [4.862, 2.721, 12.171], [3.006, 8.015, 14.9], [4.021, 6.473, 10.86], [4.61, 5.949, 23.742], [8.776, 1.342, 18.29], [7.175, 5.733, 16.14], [6.049, 9.452, 22.216], [8.075, 2.347, 16.662], [2.238, 4.025, 18.056], [7.189, 1.13, 15.308], [6.922, 0.444, 19.275], [1.676, 7.644, 19.196], [4.248, 1.011, 16.011], [6.424, 2.294, 20.118], [6.339, 6.119, 20.061], [2.168, 5.951, 23.691], [0.798, 2.451, 22.21], [9.861, 9.45, 23.742], [4.934, 0.702, 21.925], [3.327, 6.565, 19.445], [2.588, 10.43, 16.568], [8.397, 9.562, 19.712], [10.183, 7.701, 21.928], [0.887, 1.945, 13.72], [4.935, 7.7, 21.929], [1.663, 1.189, 15.303], [10.184, 4.202, 21.926], [5.86, 10.291, 15.974], [2.168, 2.451, 23.684], [8.209, 4.047, 15.24], [8.715, 4.199, 23.319], [6.052, 2.45, 22.221], [6.824, 4.202, 19.541], [9.861, 5.95, 23.742], [1.141, 5.01, 16.406], [3.07, 9.159, 18.386], [4.934, 4.199, 21.928], [2.21, 0.698, 21.729], [7.721, 6.675, 14.274], [0.8, 5.952, 22.216], [2.168, 9.454, 23.689], [3.462, 4.198, 23.317], [7.419, 2.453, 23.698], [7.462, 4.196, 21.735], [4.788, 4.092, 19.0], [1.057, 2.372, 18.1], [10.182, 7.962, 16.258], [7.462, 0.706, 21.735], [0.599, 1.945, 19.917], [7.461, 7.7, 21.734], [4.609, 9.45, 23.74], [3.462, 0.699, 23.314], [0.503, 6.281, 20.105], [6.049, 5.949, 22.218], [3.223, 6.498, 15.486], [3.463, 7.699, 23.318], [7.419, 9.454, 23.689], [5.65, 9.628, 20.134], [2.212, 4.202, 21.73], [1.121, 9.507, 20.157], [8.714, 7.7, 23.318], [9.863, 2.449, 23.739], [10.183, 0.7, 21.924], [8.592, 6.795, 17.118], [5.234, 4.657, 15.406], [4.61, 2.448, 23.743], [1.662, 8.698, 15.557], [5.799, 6.706, 17.085], [10.088, 10.446, 19.186], [7.419, 5.952, 23.691], [6.367, 9.502, 17.7], [7.012, 3.985, 17.425], [2.212, 7.7, 21.734], [0.799, 9.451, 22.214], [8.715, 0.7, 23.319], [0.746, 0.39, 17.579], [2.43, 1.738, 12.527], [2.759, 0.204, 19.814], [3.089, 4.669, 19.812], [9.38, 1.854, 14.664], [1.225, 6.644, 17.488], [2.967, 1.44, 18.215], [5.091, 7.802, 18.822], [6.722, 2.77, 11.144], [2.704, 4.047, 15.384], [8.065, 3.446, 12.698], [9.609, 6.023, 13.573], [9.352, 9.254, 15.16], [8.821, 7.016, 19.572], [8.416, 0.085, 14.031], [6.284, 1.542, 17.576], [4.48, 3.04, 17.148], [10.473, 3.876, 13.712], [7.223, 0.616, 12.021], [8.643, 4.949, 19.316]]}, "structure_after_r2SCAN": {"cell_angstrom": [10.5, 10.5, 29.0], "elements": "Si O O O O O O O O O Si O Si O O Si Si Si O O O O Si O O O O O Si O O Si O O O Si Si O O O O O O O O Si O Si O O Si Si Si O Si Si Si Si O O Si O O Si O O O Si O O Si O O O Hf Hf Hf O O Hf Hf O O O O Hf O O O Hf O O Hf O O O Hf O O Hf Hf Hf O Hf O O O O Hf O Hf O O O Hf Hf O O O O Hf O Hf O Hf O O O O Hf O O O O O O O Hf O O O O Hf Hf O O Mg Mg O O O Th Th O O Mg O Th Mg O Th O O O", "tags": "10111111100010110000100100100100111111000100100010111111100011001100011121121111111122221112121212122121122122222111212221212212122211211121122211111111111111111111", "positions_angstrom": [[3.741, 6.729, 12.23], [1.604, 3.578, 8.667], [8.864, 1.579, 9.857], [2.676, 3.679, 10.88], [5.25, 6.994, 12.664], [7.996, 9.656, 9.811], [10.064, 1.007, 12.37], [5.761, 4.648, 10.3], [5.397, 9.623, 10.612], [5.848, 6.997, 9.03], [1.526, 3.075, 7.134], [8.261, 9.441, 5.403], [10.23, 1.374, 10.821], [1.726, 1.472, 7.069], [7.333, 8.365, 11.983], [10.076, 6.771, 10.376], [8.939, 3.014, 6.049], [4.393, 4.19, 7.076], [9.164, 0.213, 7.526], [5.529, 4.785, 6.018], [3.884, 1.284, 10.305], [5.599, 0.946, 6.232], [9.341, 0.075, 5.908], [-0.412, 6.258, 14.947], [7.541, 5.536, 7.587], [2.897, 3.779, 6.47], [2.781, 9.381, 10.126], [0.413, 10.182, 5.646], [8.28, 0.438, 8.846], [2.826, 7.834, 13.057], [4.138, 5.215, 8.309], [7.196, 8.347, 6.035], [9.834, 6.847, 11.909], [6.124, 8.99, 14.181], [0.555, 0.252, 9.987], [8.622, 3.24, 13.79], [1.273, 9.367, 9.501], [9.728, 8.39, 18.045], [1.435, 9.415, 7.886], [3.192, 10.084, 5.998], [8.231, 4.339, 5.346], [0.256, 2.901, 10.809], [5.116, 2.912, 7.772], [6.744, 0.899, 8.561], [8.63, 6.693, 9.564], [7.1, 5.345, 6.028], [7.702, 2.66, 7.073], [7.386, 6.855, 8.531], [0.554, 5.443, 10.097], [7.171, 6.848, 5.347], [1.249, 3.998, 10.157], [4.87, 5.815, 9.633], [3.311, 2.319, 11.536], [3.288, 5.299, 12.842], [4.126, 10.217, 9.814], [6.533, 7.747, 13.274], [6.959, 9.654, 11.095], [1.708, 10.411, 6.63], [7.702, 8.119, 7.564], [9.097, 1.572, 5.257], [3.214, 4.941, 14.4], [3.657, 8.754, 15.542], [4.488, 10.1, 8.227], [6.295, 1.896, 7.37], [0.432, 8.059, 9.832], [9.829, 3.488, 16.592], [5.653, 8.899, 6.053], [4.717, 10.113, 6.618], [10.487, 3.394, 6.56], [4.711, 2.671, 12.249], [2.577, 7.879, 14.691], [3.763, 6.545, 10.611], [3.996, 5.841, 23.354], [8.268, 1.216, 17.915], [6.739, 5.618, 15.859], [5.435, 9.344, 21.827], [7.595, 2.255, 16.33], [1.782, 3.861, 17.538], [6.793, 1.018, 14.953], [6.398, 0.308, 18.946], [1.123, 7.527, 18.952], [3.779, 0.766, 15.615], [5.865, 2.179, 19.727], [5.738, 6.034, 19.656], [1.554, 5.843, 23.303], [0.184, 2.344, 21.822], [9.247, 9.343, 23.354], [4.32, 0.594, 21.536], [2.784, 6.442, 19.094], [2.172, 10.239, 16.379], [7.886, 9.5, 19.432], [9.569, 7.594, 21.539], [0.732, 2.183, 13.75], [4.321, 7.592, 21.54], [1.258, 1.458, 15.461], [9.57, 4.094, 21.538], [5.463, 10.177, 15.662], [1.554, 2.344, 23.295], [7.666, 3.934, 14.885], [8.1, 4.092, 22.931], [5.438, 2.343, 21.832], [6.243, 4.102, 19.177], [9.247, 5.843, 23.354], [0.628, 4.985, 16.07], [2.548, 9.053, 18.107], [4.32, 4.092, 21.54], [1.596, 0.591, 21.34], [7.342, 6.546, 14.02], [0.186, 5.844, 21.828], [1.554, 9.347, 23.3], [2.848, 4.091, 22.928], [6.805, 2.346, 23.31], [6.848, 4.089, 21.347], [4.231, 3.947, 18.607], [0.568, 2.192, 17.543], [9.721, 7.939, 16.003], [6.848, 0.598, 21.347], [0.104, 1.799, 19.421], [6.847, 7.593, 21.346], [3.995, 9.342, 23.351], [2.848, 0.591, 22.926], [-0.077, 6.142, 19.745], [5.434, 5.842, 21.83], [2.58, 6.288, 15.156], [2.849, 7.592, 22.929], [6.805, 9.346, 23.3], [5.066, 9.52, 19.74], [1.598, 4.095, 21.341], [0.599, 9.414, 19.813], [8.1, 7.592, 22.93], [9.248, 2.342, 23.351], [9.569, 0.592, 21.536], [8.085, 6.733, 16.796], [4.566, 4.431, 15.074], [3.996, 2.34, 23.354], [1.226, 8.651, 15.223], [5.274, 6.538, 16.67], [9.575, 10.386, 18.861], [6.805, 5.844, 23.302], [5.949, 9.327, 17.372], [6.457, 3.841, 17.06], [1.598, 7.593, 21.345], [0.185, 9.343, 21.826], [8.101, 0.593, 22.93], [0.266, 0.119, 17.254], [2.253, 1.692, 12.555], [2.24, 0.128, 19.504], [2.53, 4.534, 19.37], [9.074, 1.852, 14.519], [0.749, 6.581, 17.19], [2.528, 1.283, 17.906], [4.522, 7.679, 18.373], [6.426, 2.635, 10.978], [1.987, 3.895, 14.717], [7.884, 3.318, 12.367], [9.179, 5.937, 13.335], [8.875, 9.211, 14.906], [8.242, 6.946, 19.223], [8.192, 0.132, 13.773], [5.779, 1.359, 17.186], [3.984, 2.828, 16.776], [10.07, 3.958, 13.572], [7.161, 0.52, 11.942], [8.039, 4.874, 18.922]]}, "run_times": ["melt and quench of 2 cells with the learned potential PET-MAD, 64 runs (164 atoms): 2,047 to 6,307 s each on 4 vCPUs (AMD EPYC, Intel Xeon).", "r²SCAN relaxation, 128 runs (164 atoms): 174 to 1,179 s each on 16 vCPUs (AMD EPYC, Intel Xeon).", "HSE06 single point, 4 runs (164 atoms): 700 to 747 s each on 16 vCPUs (AMD EPYC)."]}